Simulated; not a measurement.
{"formula": "C9H10N2OS", "space_group": "P2_1", "property": "spin–orbit splittings at the band edges", "method": {"name": "r²SCAN with spin–orbit coupling", "program": "dft", "known_error": "In our tests on 11 semiconductors with no atom heavier than tellurium, r²SCAN's split-off energies were typically 5% under the measured ones (in Carrier and Wei, arXiv:cond-mat/0403409), while its gaps are usually too narrow, and its spin splittings have had only one test against measurement (Sakano et al., arXiv:1205.3005)."}, "notes": ["The bands, and so the gap, were made self-consistent with spin–orbit coupling, with no atom moved.", "Coordinates of k are in the reciprocal axes of the conventional cell.", "The remaining notes are on the crystal's structure and ground state.", "In a crystal of molecules, the gap in r²SCAN+rVV10 was typically 35 to 45% narrower than by G₀W₀ in our tests."], "structure": {"cell": {"a": 6.873, "b": 5.055, "c": 13.423, "beta": 104.83}, "sites": [["C", "2a", 0.0007, 0, 0.3019], ["C", "2a", 0.0085, 0.1596, 0.3863], ["C", "2a", 0.016, 0.6164, 0.1369], ["C", "2a", 0.1826, 0.9039, 0.2858], ["C", "2a", 0.1942, 0.2228, 0.4529], ["C", "2a", 0.1862, 0.7362, 0.1987], ["C", "2a", 0.3518, 0.4954, 0.0558], ["C", "2a", 0.3651, 0.1219, 0.4302], ["C", "2a", 0.4237, -0.0031, 0.7406], ["H", "2a", 0.129, 0.738, 0.5995], ["H", "2a", 0.1415, 0.4545, 0.7525], ["H", "2a", 0.2058, 0.3475, 0.5197], ["H", "2a", 0.2505, 0.6089, -0.0049], ["H", "2a", 0.287, 0.3076, 0.0705], ["H", "2a", 0.2899, 0.9729, 0.7693], ["H", "2a", 0.3929, 0.1077, 0.6688], ["H", "2a", 0.4965, 0.4651, 0.0382], ["H", "2a", 0.513, 0.1669, 0.4796], ["H", "2a", 0.4936, 0.8062, 0.7345], ["O", "2a", 0.4882, 0.435, 0.8478], ["N", "2a", 0.1281, 0.0131, 0.9129], ["N", "2a", 0.3624, 0.9659, 0.3496], ["S", "2a", 0.4079, 0.6929, 0.167]], "relaxed_in": "r²SCAN+rVV10", "starting_structure": "a measured one from the Crystallography Open Database"}, "values": {"r²SCAN_gap_without_the_coupling_eV": 2.86, "r²SCAN_gap_with_the_coupling_eV": 2.86, "valence_top_at": "Γ", "conduction_bottom_at": "zone-boundary point k = (0, 0, 0.5)", "valence_spin_splitting_meV": 0, "valence_spin_splitting_coefficient_α_eV_Å": "under 0.05", "conduction_spin_splitting_meV": 0, "conduction_spin_splitting_coefficient_α_eV_Å": "under 0.05"}, "ground_state": {"method": "r²SCAN+rVV10", "program": "dft", "energy_above_hull_meV_per_atom": 304, "magnetic_order": "none"}, "notes_on_the_results": {"notes": ["Without the coupling, neither edge is a threefold level that lies clear of the other bands, so no split-off energy is given.", "Spins at the valence edge: the band's two branches lie within 1 meV of each other. Near Γ they have no splitting that is linear in k, or one with a coefficient under 0.05 eV Å.", "Spins at the conduction edge: the band's two branches lie within 1 meV of each other. Near the zone-boundary point k = (0, 0, 0.5) they have no splitting that is linear in k, or one with a coefficient under 0.05 eV Å."]}, "run_times": {"this_property": ["r²SCAN single point (46 atoms, 24 k-points): 25 s on 4 vCPUs (Intel Xeon).", "r²SCAN single point (46 atoms, 100 k-points): 18 s on 16 vCPUs (AMD EPYC).", "r²SCAN single point with band energies, 2 runs (46 atoms, 24 k-points): 14 s (bands at 19 k-points) and 24 s (bands at 72 k-points) on 16 vCPUs (AMD EPYC).", "r²SCAN+SOC single point with band energies (46 atoms, 24 k-points, with a search for the band edges over many further k-points): 93 s on 16 vCPUs (AMD EPYC).", "Together these used 41 vCPU-minutes."]}}